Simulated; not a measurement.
{"formula": "SrCaRu2Si4", "space_group": "Pm", "property": "optical response and colour of a metal", "method": {"name": "r²SCAN", "program": "dft", "known_error": "In our tests on 21 metals, its reflectance near 633 nm missed the measured one by 4 percentage points in the median, but by 19 to 28 in copper, TiN and AuAl₂, and in an earlier test by 38 in VN."}, "notes": ["The spectrum is that of independent particles, without local fields or spin–orbit coupling. The free electrons' damping isn't calculated, but taken as 0.1 eV. The transitions between bands are smeared by 0.1 eV, and their lifetimes, which would smooth peaks and dips, are left out.", "A reflectance is a flat surface's at normal incidence, and the colour is that of its mirror reflection in daylight. They and ε are means over polarisations. The film is free-standing and has that mean ε, and the sunlight is AM1.5G. The sphere is far smaller than the wavelength, and a value for a range is a mean over photon energy.", "The lowest plasmon is taken as the first energy at which ε₁ rises through zero with an ε₂ under 2, or under 5 if that zero is sharp. The strongest peak of energy loss can lie far higher. Over 8 eV ε₁ often grazes zero, so the plasmon can be many eV wide, and another zero could have counted. Its energy hasn't been tested against measurement."], "values": {"unscreened_plasma_energy_of_free_electrons_eV": 3.72, "least_unscreened_plasma_energy_over_polarisations_eV": 2.76, "polarisation_of_plasmon_and_onset": "in the direction in which the crystal conducts best", "lowest_plasmon_eV": 16.13, "interband_onset_eV": null, "reflectance_percent": {"450 nm": 43, "550 nm": 42, "633 nm": 40, "650 nm": 40}, "permittivity_at_633_nm": {"ε1": 4.9, "ε2": 12}, "interband_ε2": {"0.5 eV": 40, "0.75 eV": 25, "1 eV": 17, "1.25 eV": 14, "1.5 eV": 12, "2 eV": 12, "3 eV": 12, "5 eV": 7.5}, "colour_CIELAB": {"L*": 70, "a*": 0, "b*": -2, "C*": 2}, "sunlight_absorbed_by_an_opaque_piece_percent": 52, "daylight_through_a_10_nm_film_percent": 34, "width_of_hyperbolic_range_eV": 0.0, "absorption_of_a_small_sphere_in_water_um2_per_um3": {"400 to 700 nm": 15, "700 to 1350 nm": 8.9}, "mean_interband_ε2_from_800_to_2500_nm": 20}, "structure": {"cell": {"a": 4.582, "b": 3.994, "c": 8.355, "beta": 102.56}, "sites": [["Sr", "1a", 0, 0, 0], ["Ca", "1b", 0.1582, 0.5, 0.3949], ["Ru", "1a", 0.6969, 0, 0.5796], ["Ru", "1b", 0.456, 0.5, 0.8048], ["Si", "1a", 0.2458, 0, 0.6822], ["Si", "1a", 0.6101, 0, 0.2886], ["Si", "1b", 0.5477, 0.5, 0.1068], ["Si", "1b", 0.9075, 0.5, 0.6997]], "relaxed_in": "r²SCAN", "starting_structure": "a calculated one from the Open Quantum Materials Database"}, "ground_state": {"method": "r²SCAN", "program": "dft", "energy_above_hull_meV_per_atom": 11, "magnetic_order": "none"}, "notes_on_the_results": {"notes": ["The free electrons' plasma energy is 3.72 eV (4.3 along b, 3.9 at 28° from a and 2.8 at 16° from c). The plasmon is given for light polarised in the direction in which the crystal conducts best. That polarisation's ε₁ first rises through zero at 1.46 eV, but with an ε₂ of 10 that is too damped to count as a plasmon. The lowest zero that is sharp, or has little loss, is the plasmon at 16.13 eV.", "For light polarised in the direction in which the crystal conducts best, the ε₂ of the transitions between bands is already over 1 at 0.3 eV, the lowest energy that is looked at, so no onset is given. A clear window, in which it stays under 1 just above the plasmon, is looked for only where the plasmon lies under 5 eV.", "At 633 nm, by axis, ε is 3.8 + 12i at 21° from a, 4.4 + 12i at 34° from c and 6.6 + 13i along b. Depending on the polarisation, the reflectance runs from 35 to 45%, a contrast of 11 points by the unrounded values.", "The absorption of a small sphere of it in water has no strong, clear peak between 0.5 and 5 eV, but rises to 55 μm² per μm³ by 5 eV. The sphere's plasmon needs ε₁ near −3.5 and a small ε₂.", "From 3.76 eV to 7.38 eV, ε₁ is negative for one polarisation and positive for another, and that is the widest of several such stretches. But to count as hyperbolic it has to be larger in size than ε₂ in both, and no such range is 0.05 eV wide. Within that stretch it comes nearest at 4.16 eV, where ε is −2.6 + 8.9i along b and 3.7 + 8.0i at 34° from a."]}, "run_times": {"this_property": ["r²SCAN single point with independent-particle optics (8 atoms, 450 k-points, 225-point k-mesh for the optics, 100 bands, k·p interpolation between the k-points): 91 s on 4 vCPUs (AMD EPYC)."]}}